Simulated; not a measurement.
{"formula": "TaFePt2", "space_group": "P4/mmm", "property": "optical response and colour of a metal", "method": {"name": "r²SCAN", "program": "dft", "known_error": "In our tests on 21 metals, its reflectance near 633 nm missed the measured one by 4 percentage points in the median, but by 19 to 28 in copper, TiN and AuAl₂, and in an earlier test by 38 in VN."}, "notes": ["The spectrum is that of independent particles, without local fields or spin–orbit coupling. The free electrons' damping isn't calculated, but taken as 0.1 eV. The transitions between bands are smeared by 0.1 eV, and their lifetimes, which would smooth peaks and dips, are left out.", "A reflectance is a flat surface's at normal incidence, and the colour is that of its mirror reflection in daylight. They and ε are means over polarisations. The film is free-standing and has that mean ε, and the sunlight is AM1.5G. The sphere is far smaller than the wavelength, and a value for a range is a mean over photon energy.", "These are the figures of the magnetic order that is given, and can change much with that order. The plasma energy and colour can be far off if the moments are false.", "The lowest plasmon is taken as the first energy at which ε₁ rises through zero with an ε₂ under 2, or under 5 if that zero is sharp. The strongest peak of energy loss can lie far higher. Over 8 eV ε₁ often grazes zero, so the plasmon can be many eV wide, and another zero could have counted. Its energy hasn't been tested against measurement.", "The remaining notes are on the crystal's structure and ground state.", "r²SCAN puts the magnetic metals Cr, Fe and Co too low in energy beside many of their compounds, so one that has been made can seem unstable, most of all where that element is among its competing phases.", "r²SCAN can give a metal moments that are too large, or that the real one lacks, and can choose the wrong order."], "caution": "The crystal's structure or ground state is in some doubt; see the notes after the results.", "structure": {"cell": {"a": 3.871, "c": 3.958}, "sites": [["Ta", "1a", 0, 0, 0], ["Fe", "1c", 0.5, 0.5, 0], ["Pt", "2e", 0, 0.5, 0.5]], "relaxed_in": "r²SCAN", "starting_structure": "a calculated one from the Alexandria database"}, "values": {"unscreened_plasma_energy_of_free_electrons_eV": 3.61, "least_unscreened_plasma_energy_over_polarisations_eV": 2.72, "polarisation_of_plasmon_and_onset": "across c", "lowest_plasmon_eV": 14.06, "interband_onset_eV": null, "reflectance_percent": {"450 nm": 55, "550 nm": 57, "633 nm": 58, "650 nm": 59}, "permittivity_at_633_nm": {"ε1": 1.8, "ε2": 28}, "interband_ε2": {"0.5 eV": 34, "0.75 eV": 42, "1 eV": 39, "1.25 eV": 40, "1.5 eV": 47, "2 eV": 27, "3 eV": 22, "5 eV": 10}, "colour_CIELAB": {"L*": 80, "a*": 0, "b*": 1, "C*": 1}, "sunlight_absorbed_by_an_opaque_piece_percent": 40, "daylight_through_a_10_nm_film_percent": 16, "width_of_hyperbolic_range_eV": 0.0, "absorption_of_a_small_sphere_in_water_um2_per_um3": {"400 to 700 nm": 10, "700 to 1350 nm": 3.0}, "mean_interband_ε2_from_800_to_2500_nm": 41}, "ground_state": {"method": "r²SCAN", "program": "dft", "energy_above_hull_meV_per_atom": 97, "magnetic_order": "antiferromagnetic"}, "notes_on_the_results": {"notes": ["The free electrons' plasma energy is 3.61 eV (4.0 across c and 2.7 along c). The plasmon is given for light polarised across c, where the crystal conducts best. That polarisation's ε₁ first rises through zero at 0.56 eV, but with an ε₂ of 45 that is too damped to count as a plasmon. The lowest zero that is sharp, or has little loss, is the plasmon at 14.06 eV.", "Up to 8 eV, the mean ε₂ of the transitions between bands has a local peak of 49 at 1.4 eV. For light polarised across c, the ε₂ of the transitions between bands is already over 1 at 0.3 eV, the lowest energy that is looked at, so no onset is given. A clear window, in which it stays under 1 just above the plasmon, is looked for only where the plasmon lies under 5 eV.", "At 633 nm, by axis, ε is 4.7 + 27i across c and −4.0 + 30i along c. Depending on the polarisation, it reflects 56% across c and 62% along c, a contrast of 6 points.", "The absorption of a small sphere of it in water has no strong, clear peak between 0.5 and 5 eV, but rises to 52 μm² per μm³ by 5 eV. The sphere's plasmon needs ε₁ near −3.5 and a small ε₂.", "From 1.76 eV to 2.26 eV, ε₁ is negative for one polarisation and positive for another, and that is the widest of several such stretches. But to count as hyperbolic it has to be larger in size than ε₂ in both, and no such range is 0.05 eV wide. Within that stretch it comes nearest at 1.93 eV, where ε is 4.1 + 27i across c and −4.6 + 31i along c.", "The remaining notes are on the crystal's structure and ground state.", "Another structure of this formula, one from Alexandria in space group I4/mmm, lies 96 meV per atom below the crystal."]}, "run_times": {"this_property": ["r²SCAN single point with independent-particle optics (8 atoms, 810 k-points, 405-point k-mesh for the optics, 144 bands, k·p interpolation between the k-points, spin-polarised): 5.0 min on 4 vCPUs (Intel Xeon)."]}}